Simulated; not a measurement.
{"material": "amorphous Si₉₄Al₆ oxynitride with 76% N", "family": "silicate glasses and oxynitrides", "design": {"base": "Si", "second": "Al", "second_percent": 6, "third": null, "third_percent": 0, "fourth": null, "fourth_percent": 0, "nitrogen": 76}, "nominal_atomic_percent": {"Al": 2.47, "N": 44.69, "O": 14.11, "Si": 38.72}, "method": "One cell of this glass, which learned potentials quenched from the melt and DFT then relaxed. One cell's values scatter about the glass's. Springs kept the hot anions from pairing. So fast a quench leaves more disorder than a real glass has, and the composition may really crystallise or unmix. VASP then calculated the cells in r²SCAN+rVV10 at one k-point, without spin. A cell counts as relaxed if no force is over 0.15 eV/Å. A learned potential proposes how the ions follow a strain or a field, and directions in which it slides are pinned. That can leave one cell's modulus a fifth too high. The moduli are Voigt's averages, an upper bound. Neighbours are counted within 1.32 times the cation's usual distance to its three nearest anions, and their means are over the cations. The mean bond length averages each kind of bond's median. The formation energy is from the elements' crystals and molecules, whose runs had their own cutoff and k-meshes, with no correction. The electrons' responses are plain r²SCAN's. The spectrum is of independent electrons on a finer mesh, with the empty bands raised by HSE06's shift. Tauc's line is fitted where α is 30,000 to 200,000 per cm, and no gap is given where it ends well below the cells' lowest transitions. The index is at 633 nm, from ε∞ in a finite field, with that spectrum's dispersion.", "check_against_measurements": {"summary": "Against measurements on dense films and bulk glasses of oxides and oxynitrides, this method's mean error, and its root-mean-square error in a change, were: density 1% low and 5% (45 cases); Young's modulus 18% low and 21% (29 cases); index 1% high and 3% (34 cases); dielectric constant κ 3% low and 37% (76 cases); Tauc gap 13% low and 23% (31 cases, and 1 with no value). Over amorphous materials of all sorts, they were 1% high and 2% for 50 bond lengths, and 1% high and 13% for 53 coordination numbers. No formation energy or thermal conductivity was compared.", "properties": {"density": {"bar": "met", "least_change_taken_as_resolved": "12%"}, "Young's modulus": {"bar": "missed, with an error in a change of 21% (23% among films), against a bar of 11% and 64% for predicting no change", "least_change_taken_as_resolved": "26%"}, "refractive index": {"bar": "missed, with an error in a change of 4.1% among films, against a bar of 3.5% and 19% for predicting no change", "least_change_taken_as_resolved": "7%"}, "dielectric constant κ": {"bar": "missed, with an error in a change of 37% (45% among films), against a bar of 15% and 90% for predicting no change", "least_change_taken_as_resolved": "45%"}, "Tauc gap": {"bar": "missed, with an error in a change of 23%, against a bar of 9% and 39% for predicting no change", "least_change_taken_as_resolved": "26%"}, "mean bond length": {"bar": "missed, with an error in a change of 2.7% among films, against a bar of 2% and 22% for predicting no change", "least_change_taken_as_resolved": "4%"}, "mean coordination number": {"bar": "missed, with an error in a change of 13% (15% among films), against a bar of 10% and 69% for predicting no change", "least_change_taken_as_resolved": "17%"}}}, "atoms_in_the_cell": {"Al": 2, "N": 46, "O": 14, "Si": 40}, "density_g_per_cm3": 3.003, "youngs_modulus_gpa": 234.635, "mean_coordination": 3.976, "mean_bond_length_angstrom": 1.729, "formation_energy_ev_per_atom": -1.45, "bulk_modulus_gpa": 152.531, "shear_modulus_gpa": 94.335, "failures": [], "structure_from_the_learned_potential": {"cubic_cell_side_angstrom": 10.434, "positions_angstrom": {"Al": [[5.249, 4.169, 4.662], [2.089, 9.479, 2.187]], "N": [[3.701, 4.23, 5.662], [7.237, 7.913, 8.668], [7.717, 2.79, 7.553], [6.942, 0.669, 5.983], [0.203, 7.926, 4.322], [9.563, 1.372, 0.097], [5.015, 8.619, 9.933], [9.786, 4.699, 3.726], [9.417, 9.986, 5.51], [10.075, 6.65, 1.947], [4.914, 9.043, 7.115], [10.418, 1.648, 7.585], [5.801, 0.635, 8.684], [4.574, 10.14, 4.559], [7.41, 0.698, 3.191], [5.247, 7.313, 4.943], [9.61, 8.914, 9.773], [4.97, 6.362, 1.421], [6.627, 4.993, 5.794], [10.202, 4.264, 7.18], [4.362, 6.749, 7.85], [5.925, 8.56, 2.522], [9.99, 7.402, 7.161], [1.02, 3.196, 9.59], [7.169, 5.971, 3.2], [1.086, 4.834, 1.256], [5.556, 2.388, 4.329], [2.944, 8.833, 0.798], [1.822, 8.106, 8.878], [2.312, 0.546, 3.141], [9.347, 2.192, 5.234], [1.856, 5.844, 3.944], [1.214, 0.227, 10.002], [0.273, 9.449, 1.878], [7.195, 9.948, 0.461], [9.518, 6.024, 9.45], [4.306, 1.413, 6.534], [2.913, 8.552, 3.685], [1.59, 3.155, 4.062], [8.864, 4.246, 1.133], [1.587, 5.567, 8.146], [4.113, 4.522, 3.185], [2.478, 2.317, 1.366], [10.312, 2.148, 2.6], [3.801, 3.935, 0.209], [5.637, 2.979, 1.611]], "O": [[0.567, 9.692, 7.505], [8.401, 8.658, 2.718], [7.463, 6.725, 0.618], [4.614, 0.755, 0.66], [2.503, 2.939, 7.593], [2.634, 7.54, 5.988], [3.254, 0.046, 8.714], [7.073, 5.267, 8.595], [7.724, 3.289, 3.201], [5.197, 3.616, 7.73], [1.791, 0.267, 5.672], [8.031, 7.494, 5.331], [3.232, 6.41, 10.156], [8.224, 0.082, 8.311]], "Si": [[6.837, 6.452, 4.922], [4.185, 2.321, 0.931], [2.76, 6.676, 8.645], [4.468, 0.169, 7.687], [0.617, 5.504, 2.836], [7.135, 1.11, 7.672], [1.302, 3.897, 8.028], [8.278, 0.725, 4.891], [4.79, 8.59, 3.837], [8.01, 9.321, 9.412], [3.919, 3.086, 6.852], [4.053, 7.559, 0.511], [10.273, 3.093, 4.074], [8.335, 4.727, 2.796], [5.406, 1.036, 5.278], [10.275, 10.134, 0.41], [4.245, 7.612, 6.36], [9.95, 8.188, 2.682], [7.793, 6.451, 9.442], [2.432, 9.497, 9.716], [6.47, 6.939, 1.939], [5.617, 10.263, 10.218], [10.019, 5.517, 0.598], [6.489, 2.264, 2.952], [10.31, 5.864, 7.865], [1.645, 1.988, 2.769], [0.223, 8.454, 8.41], [7.247, 9.696, 2.216], [1.877, 7.42, 4.531], [0.423, 1.593, 9.299], [0.3, 0.351, 6.408], [6.659, 4.235, 7.382], [4.634, 4.631, 1.594], [9.323, 2.82, 6.908], [9.485, 8.189, 5.63], [9.525, 2.634, 1.211], [5.486, 8.018, 8.419], [2.841, 10.259, 4.508], [2.089, 3.704, 0.449], [2.797, 4.402, 4.248]]}}, "structure_relaxed_by_dft": {"cubic_cell_side_angstrom": 10.42, "positions_angstrom": {"Al": [[5.239, 4.159, 4.672], [2.08, 9.479, 2.182]], "N": [[3.687, 4.222, 5.667], [7.232, 7.901, 8.652], [7.711, 2.785, 7.551], [6.936, 0.67, 5.979], [0.192, 7.903, 4.319], [9.54, 1.368, 0.104], [4.999, 8.61, 9.912], [9.775, 4.703, 3.727], [9.405, 9.974, 5.505], [10.063, 6.649, 1.944], [4.9, 9.026, 7.1], [10.41, 1.654, 7.572], [5.793, 0.63, 8.666], [4.583, 10.122, 4.544], [7.398, 0.692, 3.186], [5.233, 7.299, 4.925], [9.601, 8.891, 9.771], [4.966, 6.35, 1.425], [6.619, 4.98, 5.788], [10.191, 4.26, 7.154], [4.363, 6.73, 7.831], [5.907, 8.551, 2.505], [9.972, 7.393, 7.148], [0.996, 3.195, 9.584], [7.161, 5.967, 3.198], [1.1, 4.856, 1.243], [5.552, 2.386, 4.32], [2.932, 8.812, 0.803], [1.827, 8.088, 8.855], [2.329, 0.558, 3.134], [9.335, 2.187, 5.227], [1.865, 5.843, 3.941], [1.209, 0.223, 9.995], [0.263, 9.458, 1.902], [7.186, 9.936, 0.454], [9.511, 6.023, 9.429], [4.293, 1.404, 6.514], [2.901, 8.548, 3.683], [1.589, 3.16, 4.047], [8.859, 4.25, 1.136], [1.59, 5.55, 8.124], [4.12, 4.52, 3.19], [2.467, 2.32, 1.357], [10.293, 2.152, 2.597], [3.806, 3.923, 0.207], [5.626, 2.966, 1.61]], "O": [[0.552, 9.683, 7.507], [8.377, 8.636, 2.707], [7.454, 6.702, 0.614], [4.601, 0.751, 0.658], [2.511, 2.924, 7.616], [2.621, 7.526, 5.982], [3.244, 0.049, 8.697], [7.064, 5.256, 8.588], [7.727, 3.279, 3.184], [5.193, 3.6, 7.724], [1.789, 0.251, 5.662], [8.009, 7.49, 5.328], [3.239, 6.395, 10.136], [8.223, 0.081, 8.299]], "Si": [[6.819, 6.442, 4.915], [4.173, 2.314, 0.933], [2.765, 6.659, 8.626], [4.459, 0.163, 7.669], [0.625, 5.5, 2.833], [7.129, 1.108, 7.666], [1.295, 3.88, 8.018], [8.27, 0.725, 4.884], [4.777, 8.575, 3.819], [8.008, 9.306, 9.4], [3.912, 3.071, 6.849], [4.049, 7.548, 0.516], [10.256, 3.099, 4.07], [8.329, 4.728, 2.792], [5.406, 1.032, 5.266], [10.254, 10.121, 0.422], [4.234, 7.594, 6.345], [9.931, 8.179, 2.684], [7.79, 6.445, 9.424], [2.428, 9.48, 9.703], [6.464, 6.932, 1.935], [5.606, 10.248, 10.198], [10.008, 5.517, 0.593], [6.487, 2.259, 2.948], [10.3, 5.854, 7.844], [1.636, 1.988, 2.76], [0.223, 8.439, 8.407], [7.231, 9.682, 2.204], [1.866, 7.417, 4.524], [0.412, 1.59, 9.294], [0.3, 0.352, 6.402], [6.654, 4.222, 7.377], [4.639, 4.618, 1.592], [9.311, 2.815, 6.893], [9.468, 8.179, 5.625], [9.471, 2.624, 1.222], [5.484, 8.001, 8.404], [2.85, 10.249, 4.498], [2.085, 3.712, 0.442], [2.797, 4.401, 4.244]]}}, "run_times": ["melt and quench on the learned potential PET-MAD-S 1.6 (with VASP's single points, to correct its pressure), 6 runs (97 to 102 atoms): 5,215 to 6,561 s each on 4 vCPUs (AMD EPYC).", "r²SCAN+rVV10 relaxation in VASP, 6 runs (97 to 102 atoms): 167 to 459 s each on 16 vCPUs (AMD EPYC, Intel Xeon).", "r²SCAN response to a field in VASP, 4 runs (97 to 102 atoms): 626 to 934 s each on 16 vCPUs (AMD EPYC).", "r²SCAN+rVV10 force constants in VASP, 4 runs (97 to 102 atoms): 325 to 618 s each on 16 vCPUs (AMD EPYC, Intel Xeon).", "r²SCAN+rVV10 elastic constants in VASP, 6 runs (97 to 102 atoms): 709 to 820 s each on 16 vCPUs (AMD EPYC, Intel Xeon).", "HSE06 levels in VASP, 4 runs (97 to 102 atoms): 79 to 113 s each on 16 vCPUs (AMD EPYC).", "r²SCAN optical spectrum in VASP, 4 runs (97 to 102 atoms): 304 to 622 s each on 16 vCPUs (AMD EPYC, Intel Xeon)."]}